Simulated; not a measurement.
{"formula": "YPt6Sb", "space_group": "P4/mmm", "property": "electric field gradients and quadrupole couplings", "method": {"name": "r²SCAN", "program": "dft", "known_error": "These runs use's own PAW data, which differ from the ground state's."}, "notes": ["The gradients are for atoms at rest. Vzz is the tensor's principal value of largest size. A coupling is the size of eQVzz/h, for the isotope's tabulated quadrupole moment Q (Stone, IAEA, INDC(NDS)-0833, 2021). A site's number counts its element's sites in the structure's order.", "Spin–orbit coupling is left out, which can move the gradients at and beside Pt and Sb. In our tests it moved some heavy elements' by next to nothing, and Bi's in Bi₂Se₃ by over half."], "caution": "Some of these results are doubtful; see the notes after them.", "structure": {"cell": {"a": 4.066, "c": 8.167}, "sites": [["Y", "1a", 0, 0, 0], ["Pt", "1c", 0.5, 0.5, 0], ["Pt", "1d", 0.5, 0.5, 0.5], ["Pt", "4i", 0, 0.5, 0.255], ["Sb", "1b", 0, 0, 0.5]], "relaxed_in": "r²SCAN", "starting_structure": "a calculated one from the Alexandria database"}, "values": {"sites": {"Y": {"Vzz_1e21_V_per_m2": 0.98, "asymmetry": 0.0}, "Pt1": {"Vzz_1e21_V_per_m2": -11.9, "asymmetry": 0.0, "Vzz_axis": "along c"}, "Pt2": {"Vzz_1e21_V_per_m2": -22.7, "asymmetry": 0.0, "Vzz_axis": "along c"}, "Pt3": {"Vzz_1e21_V_per_m2": -15.2, "asymmetry": 0.15, "Vzz_axis": "at right angles to c"}, "Sb": {"Vzz_1e21_V_per_m2": 0.28, "asymmetry": 0.0, "isotope": "121Sb", "quadrupole_coupling_size_MHz": 3.74, "highest_NQR_line_MHz": 1.12}}}, "ground_state": {"method": "r²SCAN", "program": "dft", "energy_above_hull_meV_per_atom": 67, "magnetic_order": "none"}, "notes_on_the_results": {"notes": ["By Löwdin's projections in the DFT code, Pt1's d orbitals hold 9.03 electrons, and dxy + dx²−y² − (dxz + dyz)/2 − dz² is +0.03, with z along the axis of Vzz; Pt2's d orbitals hold 9.10 electrons, and dxy + dx²−y² − (dxz + dyz)/2 − dz² is −0.02, with z along the axis of Vzz; Pt3's d orbitals hold 9.07 electrons, and dxy + dx²−y² − (dxz + dyz)/2 − dz² is +0.01, with z along the axis of Vzz. These counts move charge from anions to cations, so they compare only between sites with like neighbours, and to about 0.03 electron. A positive imbalance makes Vzz more positive, but uneven p orbitals, which aren't counted, often outweigh it.", "The gradient at Pt1, Pt2 and Pt3 is what is left of large parts that cancel.", "At Y and Sb, a coarser mesh of k-points may change the gradient by up to a quarter, or by 0.04 × 10²¹ V/m² where it is small.", "We haven't compared a gradient at Pt1, Pt2 and Pt3 with measurement, so the known error doesn't cover it."]}, "run_times": {"this_property": ["r²SCAN single point with electric field gradients (8 atoms, 2,744 k-points): 2.1 min on 4 vCPUs (Intel Xeon).", "r²SCAN single point with electric field gradients on a coarser k-mesh as a check (8 atoms, 1,352 k-points): 85 s on 4 vCPUs (Intel Xeon).", "r²SCAN single point (8 atoms, 648 k-points): 22 s on 4 vCPUs (AMD EPYC).", "Together these used 16 vCPU-minutes."]}}